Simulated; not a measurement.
{"formula": "Bi2NiCoO6", "space_group": "P2_1/c", "property": "surface energy and work function", "of": {"face": "(0 1 0)", "termination": "O, with O at 0.14 Å and Bi at 0.86 Å beneath it as cut"}, "method": {"name": "r²SCAN on a slab", "program": "dft", "known_error": "In our r²SCAN tests on four faces of Fe and Ni, work functions were 0.25 to 1.0 eV too low, and Fe's mean surface energy matched measurement; other magnets' are untested."}, "notes": ["The slab was started in the crystal's magnetic order, and no other was tried at the face.", "The surface stress is rough: in our test on one face of a metal, it went from 0.8 to 1.9 N/m with the mesh and the thickness.", "The moments are sizes, for each element's outermost atoms, however deep those lie. Each is within a sphere whose radius is about 0.4 of its atom's shortest bond, so a change in that bond at the face changes the value by that alone.", "The cut breaks 14.9 Bi–O (2.35 to 2.63 Å), 5.0 Co–O (1.92 Å) and 5.0 Ni–O (2.07 Å) bonds per nm², for the two new faces together.", "In r²SCAN+U (U = 2.4 eV on Ni and 2.3 eV on Co) the crystal is a metal. Here it's relaxed and cut without the U, which our slabs keep only for closed shells, or for magnets with a clear gap. The slab's d or f electrons may still have settled in other orbitals than the crystal's, which isn't checked directly.", "The slab's atoms weren't shaken in DFT, so any distortion that orders the orbitals at the face may have been missed. In our tests with a U on six faces whose ions have a choice of orbitals, shaking lowered two surface energies, by 12 and 23%.", "The slab is bare and stoichiometric. A learned potential (PET-OMat) chose its cut and starting positions, from which r²SCAN relaxed it. A reconstruction may have been missed, and no other thickness was tried.", "The values leave out spin–orbit coupling.", "The remaining notes are on the crystal's structure and ground state.", "Without a U, r²SCAN can turn an insulating oxide or halide with moments into a metal.", "r²SCAN can give a metal moments that are too large, or that the real one lacks, and can choose the wrong order."], "caution": "Some of these results are doubtful; see the notes after them.", "values": {"surface_energy_J_per_m2": 0.83, "work_function_eV": null, "tensile_surface_stress_averaged_over_directions_N_per_m": 1.7, "outer_atoms_move_out_from_slab_middle_A": {"O": -0.37}, "moment_within_spheres_of_topmost_atoms_μB": {"Ni": 1.52}, "their_moment_within_spheres_in_the_crystal_μB": {"Ni": 1.52}}, "structure": {"cell": {"a": 5.3, "b": 5.573, "c": 9.237, "beta": 124.83}, "sites": [["Bi", "4e", 0.236, 0.059, 0.7462], ["Ni", "2a", 0, 0, 0], ["Co", "2d", 0.5, 0, 0.5], ["O", "4e", 0.1631, 0.188, 0.4603], ["O", "4e", 0.2629, 0.7137, 0.4513], ["O", "4e", 0.3518, 0.0313, 0.2585]], "relaxed_in": "r²SCAN", "starting_structure": "a calculated one from the Alexandria database", "slab": {"atoms": 40, "thickness_A": 11.1, "surface_cell": {"a": 5.3, "b": 7.58, "gamma": 90.2}}}, "ground_state": {"method": "r²SCAN", "program": "dft", "energy_above_hull_meV_per_atom": 50, "magnetic_order": "ferromagnetic"}, "notes_on_the_results": {"notes": ["The crystal has next to no gap, but the slab has one of 0.44 eV, and its Fermi level is taken at the middle of that. So its levels are unreliable, and aren't given as values.", "By its gap, even the slab's middle seems to have lost the crystal's carriers. So the surface energy and stress may depend on the slab's thickness, and needn't be a thick crystal's."]}, "run_times": {"this_property": ["The learned potential PET-OMat, first guess at the structure, which DFT may not use (20 atoms): 10 s on 4 vCPUs (AMD EPYC).", "The learned potential PET-OMat, screening and relaxations of candidate slabs, 3 runs (at most 96 atoms): from 97 s (1 face) to 4.6 min (14 faces) on 16 vCPUs (AMD EPYC), summing to 8.1 min.", "r²SCAN relaxation in a fixed cell, 3 runs (40 atoms, spin-polarised, cell with vacuum): from 1.8 min (35 k-points, 7 steps) to 2.4 min (35 k-points, 10 steps) on 16 vCPUs (AMD EPYC), summing to 6.4 min.", "r²SCAN single point, 6 runs (spin-polarised): from 53 s (20 atoms, 990 k-points) to 5.7 min (20 atoms, 1,040 k-points) on 16 vCPUs, summing to 15 min.", "r²SCAN single point with band energies, 2 runs (40 atoms, spin-polarised, cell with vacuum): 3.1 min (88 k-points, bands at 29 k-points) and 13 min (80 k-points, bands at 22 k-points) on 16 vCPUs.", "Together these used 12 vCPU-hours.", "These runs were for 3 cuts of its faces together."]}}